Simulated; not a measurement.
{"formula": "W3Se4S2", "space_group": "P-6m2", "property": "lattice thermal conductivity", "of": {"temperature_K": 300}, "method": {"name": "harmonic phonons by finite displacements in r²SCAN+rVV10", "program": "Our DFT code for the forces and phonopy 4.13 for the interpolation, with our own scripts for the force constants and sums", "known_error": "In our tests of r²SCAN, 11 of 136 crystals with a measured structure had an imaginary mode, and in 7 crystals whose lowest mode was at 20i to 73i cm⁻¹, VASP's lay within 9 cm⁻¹ of it."}, "notes": ["The values leave out spin–orbit coupling.", "The remaining notes are on the crystal's structure and ground state.", "With spin–orbit coupling a gap in r²SCAN+rVV10 is usually too narrow, so it needn't be nearer the real one than the gap without."], "caution": "Some of these results are doubtful; see the notes after them.", "values": {"conductivity_W_per_m_K": null}, "structure": {"cell": {"a": 3.253, "c": 20.001}, "sites": [["W", "1a", 0, 0, 0], ["W", "2h", "1/3", "2/3", 0.3197], ["Se", "2g", 0, 0, 0.2356], ["Se", "2g", 0, 0, 0.4038], ["S", "2h", "1/3", "2/3", 0.0768]], "relaxed_in": "r²SCAN+rVV10", "starting_structure": "a calculated one from the Alexandria database"}, "ground_state": {"method": "r²SCAN+rVV10", "program": "our DFT code", "energy_above_hull_meV_per_atom": 21, "magnetic_order": "none"}, "notes_on_the_results": {"notes": ["No conductivity was calculated, since the Boltzmann equation needs every phonon to be real.", "There are imaginary modes at 1 of the 4 wavevectors that were calculated. The lowest calculated mode is 9i cm⁻¹ at A. It has 58% of its kinetic energy on W and 38% on Se, and moves the atoms mostly perpendicular to c. So the crystal would probably distort at 0 K, unless zero-point motion prevents it. Heat can make such a structure stable, which harmonic phonons can't show.", "The remaining notes are on the crystal's structure and ground state.", "At its size, the gap in r²SCAN+rVV10 is typically 20 to 40% too narrow, by our tests, and can be under half the real one."]}, "run_times": {"this_property": ["Our DFT code, r²SCAN+rVV10 single point (9 atoms, 384 k-points): 26 s on 4 vCPUs (AMD EPYC).", "Our DFT code, r²SCAN+rVV10 single point, 33 runs: from 20 s (9 atoms, 384 k-points) to 64 s (18 atoms, 192 k-points) on 16 vCPUs, summing to 22 min.", "Our DFT code, r²SCAN DFPT permittivity and Born charges with their ground state (9 atoms, 200 k-points, further k-points of its own for the field's response): 26 s on 16 vCPUs (AMD EPYC).", "phonopy, phonon spectrum and thermal properties from given force constants (9 atoms): 2 s on 4 vCPUs (AMD EPYC).", "phonopy, phonon density of states from given force constants (9 atoms): 2 s on 4 vCPUs (AMD EPYC).", "Together these used 6.0 vCPU-hours."]}}